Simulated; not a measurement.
{"formula": "V4Mo5Cr", "space_group": "P4/mmm", "property": "Bader charges", "method": {"name": "r²SCAN, with Bader's analysis of the density", "program": "our DFT code", "known_error": "In our tests on over 100 crystals, our DFT code's and VASP's mean charges of an element differed by 0.01 e in the median, and by about 0.3 e at most, in perchlorates, where our DFT code's match a calculation with all the electrons."}, "notes": ["Sites are numbered by element in the order of the structure's list, and are given only where an element's atoms differ by 0.05 e or more.", "A Bader charge is not an oxidation state: in a salt it's usually smaller, and in an alloy it also counts how the atoms share the space.", "Our own script averages the atoms' charges, and gives any maximum of the density on a bond between two like atoms of a non-metal or metalloid to those atoms.", "Electrons between the atoms, as in an electride, count as an atom's unless the density has a maximum there.", "The remaining notes are on the crystal's structure and ground state.", "r²SCAN puts the magnetic metals Cr, Fe and Co too low in energy beside many of their compounds, so one that has been made can seem unstable, most of all where that element is among its competing phases."], "structure": {"cell": {"a": 3.045, "c": 15.248}, "sites": [["V", "2g", 0, 0, 0.1005], ["V", "2g", 0, 0, 0.3012], ["Mo", "1c", 0.5, 0.5, 0], ["Mo", "2h", 0.5, 0.5, 0.2017], ["Mo", "2h", 0.5, 0.5, 0.4029], ["Cr", "1b", 0, 0, 0.5]], "relaxed_in": "r²SCAN", "starting_structure": "a calculated one from the Alexandria database"}, "values": {"mean_charges_e": {"V": 0.65, "Mo": -0.55, "Cr": 0.15}, "charges_of_unlike_sites_e": {"Mo1": -0.65, "Mo2": -0.64, "Mo3": -0.41}, "mean_basin_volumes_Å3": {"V": 10.7, "Mo": 17.4, "Cr": 11.6}}, "ground_state": {"method": "r²SCAN", "program": "our DFT code", "energy_above_hull_meV_per_atom": 44, "magnetic_order": "none"}, "run_times": {"this_property": ["Our DFT code, r²SCAN single point with Bader charges (10 atoms, 676 k-points): 37 s on 4 vCPUs (AMD EPYC)."]}}